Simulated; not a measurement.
{"formula": "TiNi", "space_group": "Pm-3m", "property": "the elastic constants, and the bulk, shear and Young's moduli", "method": {"name": "small strains, starting from the crystal as relaxed in optB86b-vdW", "program": "VASP 6.6.1", "run_in": "optB86b-vdW", "as_run": ["VASP strained the relaxed crystal, in optB86b-vdW."], "in_general": "The cell is strained slightly along each independent direction, its atoms are relaxed, and the elastic constants are read from the stresses, in the ground state's own method and magnetic order. The moduli are Hill's means for a dense polycrystal at 0 K. They say how a perfect crystal gives at first, and nothing of when it yields or breaks. Our DFT code, VASP or ABINIT gives the forces and stresses, and our own scripts fit the constants to them. Outside our DFT code they also relax the atoms, and they correct VASP's stress for its cutoff."}, "notes": ["VASP strained the relaxed crystal, in optB86b-vdW."], "caution": "Some of these results are doubtful; see the notes after them.", "values": {"bulk_modulus_in_GPa": 171, "shear_modulus_in_GPa": 27, "Young's_modulus_in_GPa": 77}, "structure": {"cell": {"a": 2.987}, "sites": [["Ti", "1a", 0, 0, 0], ["Ni", "1b", 0.5, 0.5, 0.5]], "relaxed_in": "optB86b-vdW", "starting_structure": "a calculated one from the Materials Project"}, "notes_on_the_results": {"notes": ["Elastic constants in GPa (atoms relaxed under strains of about 2%): C₁₁ = 186, C₁₂ = 163, C₄₄ = 48.1.", "A polycrystal, by Hill's mean: bulk modulus 171 GPa, shear modulus 27.2 GPa, Young's modulus 77.4 GPa, Poisson's ratio 0.42. The crystal is so anisotropic that the mean is only a rough guide, since Reuss's and Voigt's bounds put the shear modulus between 21.0 and 33.4 GPa."]}, "run_times": {"this_calculation": ["The learned potential PET-OMat, finite-difference Hessian to precondition DFT's relaxation, 2 runs (2 atoms): 1 s each on 4 vCPUs (AMD EPYC).", "VASP, optB86b-vdW relaxation in a fixed cell for the elastic constants, 2 runs (2 atoms, 27×27×27 k-mesh, 1 step): 4.1 to 4.3 min each on 16 vCPUs.", "Together these used 2.2 vCPU-hours."]}}